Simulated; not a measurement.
{"formula": "MgCrIr4Ga2", "space_group": "P4/mmm", "property": "Bader charges", "method": {"name": "r²SCAN, with Bader's analysis of the density", "program": "our DFT code", "known_error": "In our tests on over 100 crystals, our DFT code's and VASP's mean charges of an element differed by 0.01 e in the median, and by about 0.3 e at most, in perchlorates, where our DFT code's match a calculation with all the electrons."}, "notes": ["Sites are numbered by element in the order of the structure's list, and are given only where an element's atoms differ by 0.05 e or more.", "A Bader charge is not an oxidation state: in a salt it's usually smaller, and in an alloy it also counts how the atoms share the space.", "Our own script averages the atoms' charges, and gives any maximum of the density on a bond between two like atoms of a non-metal or metalloid to those atoms.", "Electrons between the atoms, as in an electride, count as an atom's unless the density has a maximum there.", "The values leave out spin–orbit coupling.", "The remaining notes are on the crystal's structure and ground state.", "r²SCAN can give a metal moments that are too large, or that the real one lacks, and can choose the wrong order."], "values": {"mean_charges_e": {"Mg": 1.63, "Cr": 1.11, "Ir": -1.08, "Ga": 0.78}, "charges_of_unlike_sites_e": {"Ga1": 0.85, "Ga2": 0.71}, "mean_basin_volumes_Å3": {"Mg": 4.6, "Cr": 8.8, "Ir": 19.3, "Ga": 10.2}}, "structure": {"cell": {"a": 4.285, "c": 6.04}, "sites": [["Mg", "1a", 0, 0, 0], ["Cr", "1d", 0.5, 0.5, 0.5], ["Ir", "4i", 0, 0.5, 0.2568], ["Ga", "1b", 0, 0, 0.5], ["Ga", "1c", 0.5, 0.5, 0]], "relaxed_in": "r²SCAN", "starting_structure": "a calculated one from the Open Quantum Materials Database"}, "ground_state": {"method": "r²SCAN", "program": "our DFT code", "energy_above_hull_meV_per_atom": 0, "magnetic_order": "antiferromagnetic"}, "run_times": {"this_property": ["Our DFT code, r²SCAN single point with Bader charges (16 atoms, 384 k-points, spin-polarised): 74 s on 16 vCPUs (Intel Xeon)."]}}